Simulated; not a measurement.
{"formula": "FrK4Cl5", "space_group": "Immm", "property": "electric field gradients and quadrupole couplings", "method": {"name": "r²SCAN+rVV10", "program": "dft", "known_error": "In our tests on 74 crystals, 83 quadrupole couplings of various elements lay typically 10% from the measured ones, and within 25% four times in five, though small ones can be far off."}, "notes": ["The gradients are for atoms at rest. Vzz is the tensor's principal value of largest size. A coupling is the size of eQVzz/h, for the isotope's tabulated quadrupole moment Q (Stone, IAEA, INDC(NDS)-0833, 2021). A site's number counts its element's sites in the structure's order.", "We haven't compared a gradient at Fr with measurement, so the known error doesn't cover it.", "The values leave out spin–orbit coupling.", "The remaining notes are on the crystal's structure and ground state.", "Nearly all the compounds of Fr from which the hull is built are copies of like elements' compounds, so a missing competing phase is likelier than usual.", "The gap of a halide in r²SCAN+rVV10 is typically 25 to 35% too narrow, by our tests.", "With spin–orbit coupling a gap in r²SCAN+rVV10 is usually too narrow, so it needn't be nearer the real one than the gap without."], "values": {"sites": {"Fr": {"Vzz_1e21_V_per_m2": 18.7, "asymmetry": 0.43}, "K1": {"Vzz_1e21_V_per_m2": 1.09, "asymmetry": 0.45, "isotope": "39K", "quadrupole_coupling_size_MHz": 1.59, "highest_NQR_line_MHz": 0.822}, "K2": {"Vzz_1e21_V_per_m2": 0.51, "asymmetry": 0.2, "isotope": "39K", "quadrupole_coupling_size_MHz": 0.738, "highest_NQR_line_MHz": 0.372}, "Cl1": {"Vzz_1e21_V_per_m2": -3.13, "asymmetry": 0.12, "Vzz_axis": "along b (towards a neighbouring Fr)", "isotope": "35Cl", "quadrupole_coupling_size_MHz": 6.18, "highest_NQR_line_MHz": 3.1}, "Cl2": {"Vzz_1e21_V_per_m2": 1.42, "asymmetry": 0.25, "Vzz_axis": "along b (towards a neighbouring K)", "isotope": "35Cl", "quadrupole_coupling_size_MHz": 2.81, "highest_NQR_line_MHz": 1.42}, "Cl3": {"Vzz_1e21_V_per_m2": 0.28, "asymmetry": 0.56, "Vzz_axis": "along b (towards a neighbouring K)", "isotope": "35Cl", "quadrupole_coupling_size_MHz": 0.554, "highest_NQR_line_MHz": 0.291}}}, "structure": {"cell": {"a": 4.483, "b": 6.515, "c": 22.828}, "sites": [["Fr", "2a", 0, 0, 0], ["K", "4i", 0, 0, 0.207], ["K", "4i", 0, 0, 0.3971], ["Cl", "2d", 0.5, 0, 0.5], ["Cl", "4j", 0.5, 0, 0.1152], ["Cl", "4j", 0.5, 0, 0.3026]], "relaxed_in": "r²SCAN+rVV10", "starting_structure": "a guess, made by putting other elements into another crystal's structure, with its cell estimated from like compounds, by learned potentials and a fit to DFT's volumes"}, "ground_state": {"method": "r²SCAN+rVV10", "program": "dft", "energy_above_hull_meV_per_atom": 37, "magnetic_order": "none"}, "notes_on_the_results": {"notes": ["By Löwdin's projections, Cl1's p orbital along the axis of Vzz holds 1.94 electrons, and the two across it 1.93 each on average; Cl2's p orbital along the axis of Vzz holds 1.93 electrons, and the two across it 1.94 each on average; Cl3's p orbital along the axis of Vzz holds 1.94 electrons, and the two across it 1.94 each on average. These counts move charge from anions to cations, so they compare only between sites with like neighbours, and to about 0.03 electron. In our tests an imbalance of under 0.2 electron followed the gradient poorly."]}, "run_times": {"this_property": ["r²SCAN+rVV10 single point with electric field gradients (10 atoms, 120 k-points): 32 s on 4 vCPUs (Intel Xeon).", "r²SCAN+rVV10 single point (10 atoms, 120 k-points): 25 s on 4 vCPUs (AMD EPYC).", "Together these used 3.8 vCPU-minutes."]}}